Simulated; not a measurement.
{"formula": "ScIn(BO3)2", "space_group": "R-3", "property": "surface energy and band edges", "of": {"face": "(0 1 -1 2)", "termination": "half a plane of O, with half a plane of B2O2 at 1.08 Å, half a plane of O at 2.10 Å and ScIn at 2.89 Å beneath it as cut"}, "method": {"name": "r²SCAN on a slab, with HSE06 for the band edges that are marked so", "program": "dft", "known_error": "In our tests on ten faces, ionisation energies were on average 0.4 eV off in HSE06 and 0.8 in r²SCAN, and up to 1.1 and 1.7 too low (MgO), and seven faces' affinities 0.3 and 0.4 eV off on average, and up to 0.9 and 1.2; the surface energy is untested."}, "notes": ["The band edges are the crystal's own, and leave out the face's states in the gap.", "The cut isn't flat, but goes round some atoms.", "The cut breaks 14.3 In–O (2.18 Å) and 7.1 Sc–O (2.12 Å) bonds per nm², for the two new faces together.", "The slab is bare and stoichiometric. A learned potential (PET-OMat) chose its cut and starting positions, from which r²SCAN relaxed it, with its middle held. A reconstruction may have been missed.", "The remaining notes are on the crystal's structure and ground state.", "The gap in r²SCAN is typically 20 to 30% too narrow, by our tests."], "caution": "Some of these results are doubtful; see the notes after them.", "structure": {"cell": {"a": 4.804, "c": 15.387}, "sites": [["Sc", "3a", 0, 0, 0], ["In", "3b", 0, 0, 0.5], ["B", "6c", 0, 0, 0.2503], ["O", "18f", 0.0084, 0.2907, 0.7493]], "relaxed_in": "r²SCAN", "starting_structure": "a calculated one, made by putting other elements into a structure from the Materials Project or the Crystallography Open Database and relaxing it with the learned potential PET-OMat", "slab": {"atoms": 50, "thickness_A": 18.3, "surface_cell": {"a": 4.8, "b": 5.83, "gamma": 90.0}}}, "values": {"surface_energy_J_per_m2": 1.08, "ionisation_energy_eV": 8.19, "electron_affinity_eV": 3.36, "ionisation_energy_hse06_eV": 9.06, "electron_affinity_hse06_eV": 3.09, "gap_at_face_eV": 3.76, "filled_surface_states_above_valence_top_eV": 0.24, "empty_surface_states_below_conduction_bottom_eV": 0.84, "tensile_surface_stress_averaged_over_directions_N_per_m": 1.1, "outer_atoms_move_out_from_slab_middle_A": {"O": -1.88}}, "ground_state": {"method": "r²SCAN", "program": "dft", "energy_above_hull_meV_per_atom": 0, "magnetic_order": "none"}, "notes_on_the_results": {"notes": ["Relaxing moves O atoms by up to 2.2 Å, so the values are of a face that has rearranged, and may no longer end as it was cut.", "Another cut of this face gives 1.08 J/m²."]}, "run_times": {"this_property": ["The learned potential PET-OMat, first guess at the structure, which DFT may not use (10 atoms): 9 s on 4 vCPUs (AMD EPYC).", "The learned potential PET-OMat, screening and relaxations of candidate slabs, 3 runs (at most 128 atoms): from 1.8 min (1 face) to 12 min (14 faces) on 16 vCPUs (AMD EPYC), summing to 18 min.", "r²SCAN relaxation in a fixed cell, 10 runs (cell with vacuum): from 19 s (30 atoms, 12 k-points, 7 steps) to 2.1 min (180 atoms, 4 k-points, 5 steps) on 16 vCPUs (Intel Xeon), summing to 6.7 min.", "r²SCAN single point, 11 runs (cell with vacuum): from 14 s (30 atoms, 20 k-points) to 1.8 min (180 atoms, 6 k-points) on 16 vCPUs (Intel Xeon), summing to 7.1 min.", "r²SCAN single point, 7 runs: from 12 s (10 atoms, 135 k-points) to 64 s (40 atoms, 6 k-points, cell with vacuum) on 4 vCPUs (Intel Xeon), summing to 4.3 min.", "r²SCAN single point with band energies, 5 runs (cell with vacuum): from 45 s (50 atoms, 20 k-points, bands at 38 k-points) to 7.0 min (180 atoms, 6 k-points, bands at 14 k-points) on 16 vCPUs (Intel Xeon), summing to 10 min.", "r²SCAN single point with band energies, 2 runs (10 atoms, bands at 1 k-point): 5 s (4×4×4 k-mesh) and 5 s (81 k-points) on 4 vCPUs (Intel Xeon).", "HSE06 single point with band energies (10 atoms, 4×4×4 k-mesh, bands at 1 k-point): 11 s on 16 vCPUs (AMD EPYC).", "HSE06 single point, 5 runs (cell with vacuum): from 50 s (30 atoms, 9 k-points) to 6.3 min (120 atoms, 4 k-points) on 16 vCPUs (Intel Xeon), summing to 10 min.", "Together these used 14 vCPU-hours.", "These runs were for 5 cuts of its faces together."]}}